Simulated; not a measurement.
{"formula": "La2Ag3InAl4", "space_group": "P-4m2", "property": "optical response and colour of a metal", "method": {"name": "r²SCAN", "program": "dft", "known_error": "In our tests on 21 metals, its reflectance near 633 nm missed the measured one by 4 percentage points in the median, but by 19 to 28 in copper, TiN and AuAl₂, and in an earlier test by 38 in VN."}, "notes": ["The spectrum is that of independent particles, without local fields or spin–orbit coupling. The free electrons' damping isn't calculated, but taken as 0.1 eV. The transitions between bands are smeared by 0.1 eV, and their lifetimes, which would smooth peaks and dips, are left out.", "A reflectance is a flat surface's at normal incidence, and the colour is that of its mirror reflection in daylight. They and ε are means over polarisations. The film is free-standing and has that mean ε, and the sunlight is AM1.5G. The sphere is far smaller than the wavelength, and a value for a range is a mean over photon energy. The dip is the lowest clear local minimum from 390 to 750 nm, and its place is only rough.", "r²SCAN puts the filled d bands of Ag too high, so any transitions from them begin too low, in a true metal by some tenths of an eV. r²SCAN misplaces the f levels of La, so the transitions from or to them are unreliable.", "The lowest plasmon is taken as the first energy at which ε₁ rises through zero with an ε₂ under 2, or under 5 if that zero is sharp. The strongest peak of energy loss can lie far higher. Over 8 eV ε₁ often grazes zero, so the plasmon can be many eV wide, and another zero could have counted. Its energy hasn't been tested against measurement."], "values": {"unscreened_plasma_energy_of_free_electrons_eV": 4.5, "least_unscreened_plasma_energy_over_polarisations_eV": 3.4, "polarisation_of_plasmon_and_onset": "across c", "lowest_plasmon_eV": 12.25, "interband_onset_eV": null, "reflectance_percent": {"450 nm": 52, "550 nm": 53, "633 nm": 54, "650 nm": 53}, "permittivity_at_633_nm": {"ε1": -0.01, "ε2": 21}, "dip_in_reflectance": {"wavelength_nm": 720, "reflectance_percent": 50}, "interband_ε2": {"0.5 eV": 53, "0.75 eV": 27, "1 eV": 20, "1.25 eV": 20, "1.5 eV": 18, "2 eV": 20, "3 eV": 11, "5 eV": 7.0}, "plasmonic_quality_−ε1/ε2_at_633_nm": 0.0, "colour_CIELAB": {"L*": 78, "a*": 0, "b*": 1, "C*": 1}, "sunlight_absorbed_by_an_opaque_piece_percent": 42, "daylight_through_a_10_nm_film_percent": 25, "width_of_hyperbolic_range_eV": 0.0, "absorption_of_a_small_sphere_in_water_um2_per_um3": {"400 to 700 nm": 17, "700 to 1350 nm": 7.1}, "mean_interband_ε2_from_800_to_2500_nm": 25}, "structure": {"cell": {"a": 4.457, "c": 10.999}, "sites": [["La", "2g", 0, 0.5, 0.2557], ["Ag", "1a", 0, 0, 0], ["Ag", "2g", 0, 0.5, 0.6253], ["In", "1b", 0.5, 0.5, 0], ["Al", "1c", 0.5, 0.5, 0.5], ["Al", "1d", 0, 0, 0.5], ["Al", "2g", 0, 0.5, 0.8552]], "relaxed_in": "r²SCAN", "starting_structure": "a calculated one from the Alexandria database"}, "ground_state": {"method": "r²SCAN", "program": "dft", "energy_above_hull_meV_per_atom": 28, "magnetic_order": "none"}, "notes_on_the_results": {"notes": ["The free electrons' plasma energy is 4.50 eV (5.0 across c and 3.4 along c). The plasmon is given for light polarised across c, where the crystal conducts best. That polarisation's ε₁ first rises through zero at 1.62 eV, but with an ε₂ of 17 that is too damped to count as a plasmon. The lowest zero that is sharp, or has little loss, is the plasmon at 12.25 eV.", "For light polarised across c, the ε₂ of the transitions between bands is already over 1 at 0.3 eV, the lowest energy that is looked at, so no onset is given. A clear window, in which it stays under 1 just above the plasmon, is looked for only where the plasmon lies under 5 eV.", "At 633 nm, by axis, ε is 0.32 + 24i across c and −0.67 + 15i along c. Depending on the polarisation, it reflects 56% across c and 50% along c, a contrast of 6 points.", "The absorption of a small sphere of it in water has no strong, clear peak between 0.5 and 5 eV, but rises to 75 μm² per μm³ by 5 eV. The sphere's plasmon needs ε₁ near −3.5 and a small ε₂.", "From 2.08 eV to 2.77 eV, ε₁ is negative for one polarisation and positive for another, and that is the widest of several such stretches. But to count as hyperbolic it has to be larger in size than ε₂ in both, and no such range is 0.05 eV wide. Within that stretch it comes nearest at 2.48 eV, where ε is −4.5 + 17i across c and 2.0 + 14i along c."]}, "run_times": {"this_property": ["r²SCAN single point with independent-particle optics (10 atoms, 294 k-points, 147-point k-mesh for the optics, 140 bands, k·p interpolation between the k-points): 86 s on 4 vCPUs (AMD EPYC)."]}}